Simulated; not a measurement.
{"formula": "YAg4Zn2", "space_group": "I4/mmm", "property": "optical response and colour of a metal", "method": {"name": "r²SCAN", "program": "dft", "known_error": "In our tests on 21 metals, its reflectance near 633 nm missed the measured one by 4 percentage points in the median, but by 19 to 28 in copper, TiN and AuAl₂, and in an earlier test by 38 in VN."}, "notes": ["The spectrum is that of independent particles, without local fields or spin–orbit coupling. The free electrons' damping isn't calculated, but taken as 0.1 eV. The transitions between bands are smeared by 0.1 eV, and their lifetimes, which would smooth peaks and dips, are left out.", "A reflectance is a flat surface's at normal incidence, and the colour is that of its mirror reflection in daylight. They and ε are means over polarisations. The film is free-standing and has that mean ε, and the sunlight is AM1.5G. The sphere is far smaller than the wavelength, and a value for a range is a mean over photon energy.", "r²SCAN puts the filled d bands of Ag too high, so any transitions from them begin too low, in a true metal by some tenths of an eV.", "The lowest plasmon is taken as the first energy at which ε₁ rises through zero with an ε₂ under 2, or under 5 if that zero is sharp. The strongest peak of energy loss can lie far higher. Over 8 eV ε₁ often grazes zero, so the plasmon can be many eV wide, and another zero could have counted. Its energy hasn't been tested against measurement."], "structure": {"cell": {"a": 6.945, "c": 5.246}, "sites": [["Y", "2a", 0, 0, 0], ["Ag", "8h", 0.3032, 0.3032, 0], ["Zn", "4d", 0, 0.5, 0.25]], "relaxed_in": "r²SCAN", "starting_structure": "a calculated one from the Alexandria database"}, "values": {"unscreened_plasma_energy_of_free_electrons_eV": 5.5, "least_unscreened_plasma_energy_over_polarisations_eV": 5.45, "polarisation_of_plasmon_and_onset": "none, as they are those of the mean ε", "lowest_plasmon_eV": 9.78, "interband_onset_eV": null, "reflectance_percent": {"450 nm": 51, "550 nm": 64, "633 nm": 68, "650 nm": 69}, "permittivity_at_633_nm": {"ε1": -12, "ε2": 14}, "interband_ε2": {"0.5 eV": 101, "0.75 eV": 40, "1 eV": 36, "1.25 eV": 28, "1.5 eV": 18, "2 eV": 13, "3 eV": 11, "5 eV": 4.6}, "plasmonic_quality_−ε1/ε2_at_633_nm": 0.84, "colour_CIELAB": {"L*": 84, "a*": -1, "b*": 11, "C*": 11}, "sunlight_absorbed_by_an_opaque_piece_percent": 30, "daylight_through_a_10_nm_film_percent": 32, "width_of_hyperbolic_range_eV": 0.0, "absorption_of_a_small_sphere_in_water_um2_per_um3": {"400 to 700 nm": 22, "700 to 1350 nm": 4.1}, "mean_interband_ε2_from_800_to_2500_nm": 38}, "ground_state": {"method": "r²SCAN", "program": "dft", "energy_above_hull_meV_per_atom": 46, "magnetic_order": "none"}, "notes_on_the_results": {"notes": ["The free electrons' plasma energy is 5.50 eV (5.5 across c and 5.4 along c). With the transitions between bands, the lowest plasmon lies at 9.78 eV, where the mean ε₁ rises through zero and ε₂, with the free electrons' part, is 1.2.", "The mean ε₂ of the transitions between bands is already over 1 at 0.3 eV, the lowest energy that is looked at, so no onset is given. A clear window, in which it stays under 1 just above the plasmon, is looked for only where the plasmon lies under 5 eV.", "At 633 nm, depending on the polarisation, it reflects 66% across c and 73% along c, a contrast of 7 points.", "The absorption of a small sphere of it in water has no strong, clear peak between 0.5 and 5 eV, but rises to 116 μm² per μm³ by 5 eV. The sphere's plasmon needs ε₁ near −3.5 and a small ε₂."]}, "run_times": {"this_property": ["r²SCAN single point with independent-particle optics (7 atoms, 500 k-points, 250-point k-mesh for the optics, 101 bands, k·p interpolation between the k-points): 43 s on 4 vCPUs (AMD EPYC)."]}}